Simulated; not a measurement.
{"property": "capture of carriers at a defect's level", "host": "wurtzite AlN", "formula": "AlN", "space_group": "P6_3mc", "defect": "Y on a site of Al next to an interstitial N", "symbol": "Y_Al–N_i", "level": "(-2/-3)", "method": "Every value is calculated by DFT, and not measured, in our plane-wave PAW DFT code. Each is under its method's name: the screened hybrid HSE06; DD-r²SCAN, which is r²SCAN with a share of 1/ε∞ = 0.236 of unscreened exact exchange; the middle-range hybrid HISS; or plain r²SCAN, whose gap is too narrow. The cell has 160 sites, on r²SCAN's lattice, with one mean-value k-point and smooth cutoffs centred on 480 eV (HSE06 and HISS) and 510 eV (DD-r²SCAN and r²SCAN). Each charge's start came from a search of many sites, shapes and spins in r²SCAN and HSE06, on an earlier build. HSE06 relaxed those starts. To find two states that a downhill path joins, one charge's structure is then given the other charge and relaxed. Each method relaxed both states at those spins, and followed each along the line through the minima, with closed shells kept unpolarised. Lower electronic states were searched for at both minima's structures, and not at the other points. The points take a looser SCF tolerance than the default, which moved a test's energy by under 0.2 meV. Where the carrier leaves its orbital on the defect, the difference of the two curves is extended as a straight line. Levels have Kumagai and Oba's correction (Phys. Rev. B 89, 195205), and count from that method's own band edges. The ions beyond the cell are added, as a second vibration that a point charge displaces, to the relaxation energies, Huang–Rhys factors, light, barriers and cross-sections. Cross-sections follow Alkauskas, Yan and Van de Walle (Phys. Rev. B 90, 075202), on each method's anharmonic curves. All take HSE06's electron–phonon coupling with the bands within 26 meV of the edge, uncorrected for the cell's charge, and a point charge's Sommerfeld factor at HSE06's harmonic mean mass. That analysis is by our own code. There is no spin–orbit coupling, dispersion term, vibrational entropy or narrowing of the gap by vibrations.", "lab_check": {"result": "This kind missed most of the marks that were set before it was compared with measurements. Only its levels passed. The figures are HSE06's, mostly for Si, Ge and GaN, and no gate oxide or silicon nitride was checked.", "levels": "Passed in HSE06 and DD-r²SCAN, and missed in the other two. 55 of 57 were found, and missed by 0.13 eV on average (10% of the gap), and by up to 0.67. DD-r²SCAN's missed by 0.13, HISS's by 0.18 and r²SCAN's by 0.28. Differences within a host missed by 0.14 eV, which is 90% of their mean size, though those over 0.2 eV had the right sign in 93% of pairs. The only three in oxides (Ga₂O₃ and ZnO) were all about 0.4 eV too shallow (34 to 71% of their depth). HSE06's gaps of GaN and AlN are 8% too narrow, and the other hybrids' 5 to 16% too wide. Oxides' gaps may be further off.", "relaxation_energies": "Missed. 20 were too large by 0.17 eV on average (53% of the measured mean), as an offset and not a factor, and the other hybrids' were larger still. In GaN about 0.07 eV of that comes from how the measured ones are defined. Changes within a host were good to 28%, and those over 0.1 eV had the right sign in 96% of pairs. Ten phonon energies were 37% too low, largely as they leave out the ions beyond the cell.", "light": "Missed. All 16 energies were too low, by 0.45 eV on average (17%; DD-r²SCAN's missed by 12% and HISS's by 11%) and by up to 1.3 in ZnO, though changes over 0.2 eV within a host all had the right sign. Ten widths in GaN were within 11% on average, but their order was unreliable.", "cross_sections": "Missed badly. 30 of 44 got a value. The 16 that release under three times their relaxation energy were off by a median factor of 10, and by up to 10⁵. The other 14 were off by a median factor of about 6,000, and by up to 10¹⁰ or more, nearly all too low, as were all 7 at attractive centres.", "barriers": "Missed. The cross-sections' own had a value for only 11, which missed by 0.02 eV on average, or as much as their size. Of the 16 classical barriers on the curves, 8 were under 0.1 eV, and the rest were 0.12 to 2.3 eV. So a high barrier or a small cross-section here doesn't show that the real capture is slow."}, "known_error": "A random sample, of 69 levels of 25 defects, was repeated in HSE06 in a cell about twice as large, at one k-point. In gaps over 2 eV the levels moved by 0.3% of the gap on average, the relaxation energies by 1.5% of their mean and the barriers by 5% of theirs. In narrower gaps those were 1.3%, 7% and 27%, the last mostly in a few cases. Cross-sections typically moved under twofold, but at worst by over 10⁵ (in Ge). By the later, fuller set of those repeats, about one in nine distances between the minima, and one in seven Huang–Rhys factors, moved by 10% or more. Searching 26 crossings in all coordinates changed their barriers by about 20% of their mean, and lowered 5 by over 0.1 eV. In a small cell, VASP's HSE06 repeated 172 sums of the two relaxation energies to 0.3% of their mean in the wider gaps, and to 0.5% in the narrower. In one more it ended in another electronic state, and was 55% higher. A barrier that rests on an extended curve is rough. Searching 61 defects again, with three times the random moves, found a lower state at 7 of their 183 stable charges (4%).", "definitions": "Q is the mass-weighted distance along the straight line from the higher charge's minimum (x = 0) to the lower's (x = 1). A charge's relaxation energy is its energy at the other's structure above its own minimum. Its phonon energy is from the cell's curvature along Q about that minimum, and its Huang–Rhys factor counts the phonons in its relaxation. A barrier on the curves is the least classical energy at which the two states meet, with the carrier at its band's edge. Tunnelling or a crossing off the line can make a real activation energy far lower, and a repulsive centre's field adds to it. Marcus's is (released − λ)²/4λ, for the mean relaxation energy λ, where the two are within twofold. A capture is inverted if it releases more than the final charge's relaxation energy. Light's energies are vertical ones, between the level and that band's edge. They're given where they lie in the gap and both charges keep the carrier on the defect, and don't show that it glows. A width is at half height, for a Gaussian. It takes one vibration along the line for all those in the cell, and so is narrower than they would give wherever soft and stiff ones both take part. A cross-section is for direct capture by many phonons alone, into one final structure, and is the coefficient over √(3kT/m), with the density-of-states mass. It leaves out capture through excited or hydrogen-like states, other vibrations, Auger capture and light, so a real one can be far larger. The carrier is taken to be in its band, though many oxides trap holes by themselves. A host's atom between the sites, with an empty site beside it, has sometimes just swung aside by about 1 Å, with its bonds whole. A small v is a vacancy.", "notes_with_values_in_HSE06_unless_they_name_another_method": ["Some of these results are doubtful; see the notes after them."], "band_gap_eV": {"HSE06": 5.59, "DD-r²SCAN": 6.65, "HISS": 6.62, "r²SCAN": 4.91}, "level_above_valence_band_eV": {"HSE06": 3.78, "DD-r²SCAN": 4.36, "HISS": 4.29, "r²SCAN": 3.3}, "distance_between_the_minima_u½Å": {"HSE06": 2.27, "DD-r²SCAN": 2.37, "HISS": 2.41, "r²SCAN": 2.23}, "longest_move_of_an_atom_Å": {"HSE06": 0.24, "DD-r²SCAN": 0.26, "HISS": 0.27, "r²SCAN": 0.24}, "part_of_each_relaxation_energy_from_ions_beyond_the_cell_eV": 0.2, "states": [{"charge": -2, "net_spin_μB": 1, "structure_in_HSE06": "One Y lies on a 4-fold site of Al, with 6 N at 2.19 to 3.09 Å. One N lies between the sites, with 5 Al at 1.92 to 2.36 Å, 3 N at 2.03 to 2.38 Å and 1 Y at 2.23 Å. Those two atoms are 2.23 Å apart.", "relaxation_energy_eV": {"HSE06": 1.23, "DD-r²SCAN": 1.35, "HISS": 1.44, "r²SCAN": 1.1}, "phonon_energy_meV": {"HSE06": 43, "DD-r²SCAN": 43, "HISS": 44, "r²SCAN": 42}, "Huang_Rhys_factor": {"HSE06": 26.0, "DD-r²SCAN": 28.0, "HISS": 30.0, "r²SCAN": 23.0}}, {"charge": -3, "net_spin_μB": 0, "structure_in_HSE06": "One Y lies on a 4-fold site of Al, with 5 N at 2.13 to 2.39 Å. One N lies between the sites, with 5 Al at 2.00 to 2.02 Å, 1 Y at 2.13 Å and 3 N at 2.28 to 2.39 Å. Those two atoms are 2.13 Å apart. Of the host's other atoms, these have drawn together: Al–N from 3.08 to 2.22 Å.", "relaxation_energy_eV": {"HSE06": 1.6, "DD-r²SCAN": 1.72, "HISS": 1.78, "r²SCAN": 1.52}, "phonon_energy_meV": {"HSE06": 51, "DD-r²SCAN": 51, "HISS": 51, "r²SCAN": 50}, "Huang_Rhys_factor": {"HSE06": 29.0, "DD-r²SCAN": 31.0, "HISS": 33.0, "r²SCAN": 28.0}}], "electron_capture": {"reaction": "Y_Al–N_i(-2) + e⁻ → Y_Al–N_i(-3)", "centre": "repulsive", "energy_released_eV": {"HSE06": 1.81, "DD-r²SCAN": 2.29, "HISS": 2.33, "r²SCAN": 1.6}, "barrier_on_the_curves_eV": {"HSE06": 0.01, "DD-r²SCAN": 0.04, "HISS": 0.04, "r²SCAN": 0.0}, "Marcus's_barrier_eV": {"HSE06": 0.03, "DD-r²SCAN": 0.09, "HISS": 0.08, "r²SCAN": 0.02}, "emitted_light_eV": {"HSE06": 0.21, "DD-r²SCAN": 0.57, "HISS": 0.55, "r²SCAN": 0.08}, "absorbed_light_that_frees_the_carrier_eV": {"HSE06": 3.04, "DD-r²SCAN": 3.64, "HISS": 3.77, "r²SCAN": 2.7}, "no_cross_section": "No usable electron–phonon coupling was obtained."}, "hole_capture": {"reaction": "Y_Al–N_i(-3) + h⁺ → Y_Al–N_i(-2)", "centre": "attractive", "energy_released_eV": {"HSE06": 3.78, "DD-r²SCAN": 4.36, "HISS": 4.29, "r²SCAN": 3.3}, "barrier_rests_on_an_extended_curve_in": "HSE06, DD-r²SCAN, HISS and r²SCAN", "Marcus's_barrier_eV": {"HSE06": 0.99, "DD-r²SCAN": 1.3, "HISS": 1.11, "r²SCAN": 0.76}, "emitted_light_eV": {"HSE06": 2.55, "DD-r²SCAN": 3.0, "HISS": 2.84, "r²SCAN": 2.2}, "absorbed_light_that_frees_the_carrier_eV": {"HSE06": 5.38, "DD-r²SCAN": 6.07, "HISS": 6.06, "r²SCAN": 4.82}, "doubts_on_the_cross_section": "In HSE06 the capture releases over three times its relaxation energy, where one vibration gives far too little, and other routes usually take over. An attractive centre often captures much faster through its hydrogen-like states.", "direct_multiphonon_cross_section_at_300_K_cm²": {"HSE06": 9.5e-24, "DD-r²SCAN": "under 1e-24", "HISS": "under 1e-24", "r²SCAN": 7.6e-22}, "in_HSE06": {"coupling_eV_per_u½Å": 0.03, "coupling_taken_at": "Y_Al–N_i(-2)", "Sommerfeld_factor_at_300_K": 47.0, "coefficient_at_300_K_cm³_per_s": 8.8e-17, "cross_section_cm²": {"150 K": 3e-24, "450 K": 7.6e-23}, "its_activation_energy_near_300_K_eV": 0.1}}, "agreement_between_methods": {"the_level_lies": {"in the gap's upper half": "HSE06, DD-r²SCAN, HISS and r²SCAN"}, "the_lower_barrier_on_the_curves_is": {"the electron's": "HSE06, DD-r²SCAN, HISS and r²SCAN"}, "the_electron's_capture_is": {"inverted": "HSE06, DD-r²SCAN, HISS and r²SCAN"}, "the_hole's_capture_is": {"inverted": "HSE06, DD-r²SCAN, HISS and r²SCAN"}, "range_of_λ_among_the_hybrids_as_percent_of_its_mean": 13}, "atoms_in_HSE06": {"orbital_that_takes_the_carrier": "By Löwdin's projections at x = 0.5 and one k-point, which can make like atoms differ, it has 42% on N1 (mostly p) and 25% on N2 (mostly p), and 1% on the half of the atoms that is furthest from the defect.", "bonds_and_near_distances_that_change_most_Å_from_-2_to_-3": ["Al5–N1 2.358 → 2.024", "Al6–N6 2.526 → 2.217", "N1–N2 2.02 → 2.28", "Al4–N1 2.237 → 2.017", "Al6–N8 1.984 → 2.107", "N6–Y1 2.288 → 2.391", "Y1–N1 2.231 → 2.129"], "columns": "atom | place at x = 0, in Å from the defect's middle | move to x = 1, in Å | moments at x = 0 and 1, in μB | Bader charges likewise", "nearest_atoms": ["Y1 | -0.76 0.54 -0.61 | 0.01 0.06 0.05 | 0.04 0.00 | 1.99 1.98", "N1 | 0.76 -0.54 0.61 | 0.04 0.24 -0.02 | 0.44 0.00 | -1.92 -2.37", "Al1 | -0.62 -1.13 1.81 | 0.05 -0.03 -0.02 | 0.01 0.00 | 2.49 2.49", "Al2 | 0.82 -2.08 -0.59 | -0.01 0.09 0.10 | 0.02 0.00 | 2.50 2.49", "Al3 | 2.25 -1.11 1.74 | -0.02 0.00 -0.02 | 0.01 0.00 | 2.50 2.49", "N2 | 0.85 -2.42 1.36 | -0.01 -0.02 0.03 | 0.27 0.00 | -2.20 -2.44", "N3 | 0.99 1.62 -1.34 | 0.01 0.03 -0.05 | 0.02 0.00 | -2.35 -2.36", "N4 | -0.78 -1.50 -1.43 | 0.00 0.05 0.03 | 0.00 0.00 | -2.35 -2.36", "N5 | -2.54 1.65 -1.34 | -0.02 0.01 -0.01 | 0.01 0.00 | -2.39 -2.40", "Al4 | 2.33 0.55 -0.55 | -0.06 0.00 0.06 | 0.02 0.00 | 2.49 2.49", "N6 | -0.91 0.80 1.65 | -0.06 -0.06 0.16 | 0.03 0.00 | -2.35 -2.40", "N7 | 2.55 0.78 1.34 | 0.11 -0.03 0.05 | 0.02 0.00 | -2.45 -2.45", "Al5 | 0.84 1.47 1.85 | 0.02 -0.13 -0.07 | 0.02 0.00 | 2.49 2.49", "Al6 | -0.77 0.64 4.17 | -0.02 -0.01 -0.15 | 0.00 0.00 | 2.49 2.49", "N8 | -0.76 0.61 6.15 | -0.01 0.00 -0.03 | 0.00 0.00 | -2.48 -2.47"]}, "curves_in_HSE06": {"columns": "x | Q in u½Å | the cell's energy in eV above its own minimum, of Y_Al–N_i(-2) | of Y_Al–N_i(-3). Brackets mark a point that the curve leaves out, as one charge's electrons are changing their state there or before it, and a dash one that wasn't obtained.", "points": ["-1.45 | -3.28 | 2.522 | –", "-1.07 | -2.42 | 1.403 | (5.144)", "-0.71 | -1.61 | 0.611 | 3.829", "-0.36 | -0.81 | 0.148 | 2.491", "0.00 | 0.00 | 0.000 | 1.397", "0.25 | 0.57 | 0.069 | 0.805", "0.50 | 1.13 | 0.273 | 0.368", "0.75 | 1.70 | 0.604 | 0.095", "1.31 | 2.96 | (1.451) | 0.157", "1.59 | 3.61 | – | 0.624", "1.87 | 4.23 | – | 1.430", "2.13 | 4.84 | – | 2.637"]}, "host_crystal": {"primitive_cell_Å": ["3.1071 0.0000 0.0000", "-1.5536 2.6908 0.0000", "0.0000 0.0000 4.9789"], "supercell_matrix": [[-4, 0, 0], [1, -2, 2], [2, 5, 0]], "nearest_image_Å": 12.4, "means_over_directions_in_r²SCAN": {"optical_permittivity": 4.24, "static_permittivity": 8.23, "mean_longitudinal_optical_phonon_meV": 113}, "masses_of_one_band_and_valley_in_HSE06": {"electron": {"density_of_states": 0.3, "harmonic_mean": 0.3}, "hole": {"density_of_states": 1.6, "harmonic_mean": 0.64}}}, "notes_on_the_results": {"notes_with_values_in_HSE06_unless_they_name_another_method": ["This Y_Al–N_i(-2) lies 0.36 eV above the lowest that was found at that charge, and so is metastable. The level between the two charges' lowest states is at 4.14 eV from the valence band's edge.", "Y_Al–N_i(-2) is never the lowest charge (a negative U), by at least 0.66 eV: -1 and -3 are equal at 4.81 eV from the valence band's edge.", "In HSE06, DD-r²SCAN, HISS and r²SCAN the carrier changes its orbital on the defect between the minima. The curves keep to one orbital, so barriers beyond that change are less sure."]}, "run_times": ["HSE06 relaxation and search for lower electronic states in our DFT code, 4 runs (161 atoms): 16 to 28 s each on one H100.", "HSE06 in our DFT code: both charges' relaxations, the points of both curves, and the searches for lower electronic states (161 atoms): 149 s on one H100.", "HSE06 relaxation of the perfect supercell, and band edges in the primitive cell, in our DFT code (160 atoms): 16 s on one H200.", "HSE06 electron–phonon couplings with the band edges in our DFT code (161 atoms): 88 s on one H100.", "DD-r²SCAN in our DFT code: both charges' relaxations, the points of both curves, and the searches for lower electronic states (161 atoms): 159 s on one H100.", "DD-r²SCAN relaxation of the perfect supercell, and band edges in the primitive cell, in our DFT code (160 atoms): 17 s on one H200.", "HISS in our DFT code: both charges' relaxations, the points of both curves, and the searches for lower electronic states (161 atoms): 192 s on one H100.", "HISS relaxation of the perfect supercell, and band edges in the primitive cell, in our DFT code (160 atoms): 34 s on one H200.", "r²SCAN in our DFT code: both charges' relaxations, the points of both curves, and the searches for lower electronic states (161 atoms): 534 s on 32 vCPUs (AMD EPYC 9755).", "r²SCAN relaxation of the perfect supercell, and band edges in the primitive cell, in our DFT code (160 atoms): 12 s on one H200."]}